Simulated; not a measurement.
{"formula": "SrAgAu10", "space_group": "Pmmm", "property": "orbital make-up of the electronic states", "method": {"name": "r²SCAN, with Löwdin's projections of the states", "program": "our DFT code", "known_error": "In our tests on 61 crystals, our DFT code and VASP agreed within 0.05 eV on a centre and 1 point on a share nine times in ten, but another choice of orbitals often changes a share by 10 to 60% of itself, and typically moves a centre by 0.1 eV, or by 0.3 for an early metal's d and 0.7 for a metal's p."}, "notes": ["Our DFT code projects the states on free atoms' orbitals, made orthogonal by Löwdin's method, and our own script averages over energy, so counts and shares are approximate.", "A shell's centre is the mean energy of the middle 80% of its filled states, over all its element's atoms, and its marks are the means around their 10% and 90% points. Its count includes its share of the bonds, so a formally empty shell has one too.", "Energies are from the Fermi level, and states are counted down to −12 eV. A shell may have gaps between its marks, so its centre is a mean and needn't be a level. Weight in a distant band can pull a mark far out, and the centre too.", "Densities of states are of both spins, and are converged to about 5%, except beside narrow peaks and in dips. Those at the Fermi level are averaged over about 0.1 eV, so beside a steep edge they take in its tail.", "The empty d shell of Sr is projected on for the shares, and not for the counts.", "The d shell of Sr is wide enough to take in part of the neighbours' states, so its weight at the Fermi level can be too high.", "These states are calculated without spin–orbit coupling, which would split Au 5d."], "caution": "Some of these results are doubtful; see the notes after them.", "values": {"filled_shells": {"Ag 4d": {"electrons_per_atom": 9.9, "centre_eV": -3.95, "lower_mark_eV": -5.1, "upper_mark_eV": -3.1}, "Au 5d": {"electrons_per_atom": 9.8, "centre_eV": -4.42, "lower_mark_eV": -6.3, "upper_mark_eV": -2.6}}, "states_at_the_fermi_level_per_eV_per_atom": 0.24, "mean_states_per_eV_per_atom_in_ranges_from_the_fermi_level": {"−1.5 to 0 eV": 0.23, "−0.3 to 0 eV": 0.25, "0 to 0.3 eV": 0.24, "0 to 1.5 eV": 0.31}, "shares_at_the_fermi_level_percent": {"Au 5d": 24, "Sr 4d": 9, "the rest": 66}, "states_at_the_fermi_level_per_eV_per_atom_of_its_element": {"Sr 4d": 0.27, "Ag 4d": 0.013, "Au 5d": 0.07}}, "structure": {"cell": {"a": 4.642, "b": 5.553, "c": 9.564}, "sites": [["Sr", "1a", 0, 0, 0], ["Ag", "1g", 0, 0.5, 0.5], ["Au", "1d", 0.5, 0, 0.5], ["Au", "1f", 0.5, 0.5, 0], ["Au", "2q", 0, 0, 0.3431], ["Au", "2r", 0, 0.5, 0.1907], ["Au", "4v", 0.5, 0.2471, 0.2485]], "relaxed_in": "r²SCAN", "starting_structure": "a calculated one from the Alexandria database"}, "ground_state": {"method": "r²SCAN", "program": "our DFT code", "energy_above_hull_meV_per_atom": 41, "magnetic_order": "none"}, "notes_on_the_results": {"notes": ["Within 1.5 eV of the Fermi level the density of states, per eV and atom and averaged over about 0.1 eV, is highest (0.43) at +1.40 eV. Within 1.5 eV of the Fermi level it is lowest (0.20) at −0.60 eV.", "The rest of the states lies in shells that aren't named, such as most elements' outer s, or in no orbital, as between the atoms. At the Fermi level it is so large that the named shells are a poor description. Most metals' empty p shells aren't projected on, so their neighbours' counts and shares take in part of that weight."]}, "run_times": {"this_property": ["Our DFT code, r²SCAN single point with density of states, 2 runs (12 atoms, 224 k-points, 1,176-point k-mesh for the density of states): 39 to 40 s each on 16 vCPUs (AMD EPYC).", "Of these, the runs added for the analysis of the shells (methods run: r²SCAN) used 10 vCPU-minutes.", "Of these, the runs added for the analysis of the Fermi level (methods run: r²SCAN) used 11 vCPU-minutes.", "A calculation may also rest on runs that weren't added for it."]}}